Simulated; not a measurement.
{"formula": "FrZn2F6", "space_group": "P-31m", "property": "relaxed structure and formation energy", "method": {"name": "r²SCAN", "program": "dft", "known_error": "On oxides and halides in our tests, it missed measured formation enthalpies by 0.07 eV per atom and volumes by 1% on average."}, "notes": ["A learned potential took the relaxation's first steps, and DFT finished it. No distortion of lower symmetry was looked for, except any that an order of spins or orbitals brings, so the crystal may be unstable against one.", "The values with spin–orbit coupling rest on a further run, with no atom moved and the spins started along c. All the others leave it out.", "The hull is built from a list of measured and predicted phases of these elements, in the same method. Most of those were relaxed by a learned potential and then loosely by DFT, which in a few left the potential's cell as it was.", "The formation energy is relative to bcc Fr (a calculated form, as the solid has never been made), hcp Zn and F₂ molecules.", "Our list of phases has no other structure of this formula, so none was compared.", "Nearly all the compounds of Fr from which the hull is built are copies of like elements' compounds, so a missing competing phase is likelier than usual.", "Francium has no stable isotope, so this crystal is radioactive.", "Without a U, r²SCAN can turn an insulating oxide or halide with moments into a metal.", "r²SCAN can give a metal moments that are too large, or that the real one lacks, and can choose the wrong order."], "caution": "Some of these results are doubtful; see the notes after them.", "values": {"formation_energy_eV_per_atom": -2.397, "energy_above_hull_meV_per_atom": 21, "band_gap_eV": 0.0, "states_at_fermi_level_per_eV_per_atom": 0.48, "unenhanced_sommerfeld_coefficient_mJ_per_K2_per_mol_of_atoms": 1.13, "density_g_per_cm3": 4.74, "volume_Å3_per_atom": 18.19, "magnetic_order": "ferromagnetic", "kind_of_order_is_decided_in_this_method": false, "net_moment_μB_per_formula_unit": 1.0, "formation_energy_with_spin_orbit_eV_per_atom": -2.397, "band_gap_with_spin_orbit_eV": 0.0, "states_at_fermi_level_with_spin_orbit_per_eV_per_atom": 0.53, "dimensions_of_bonding": 3, "is_polar": false, "nearest_neighbours_Å": {"Zn–F": 1.98, "Fr–F": 3.06}, "neighbours": {"Fr": "6 F at 3.06 Å [6 more F at 3.91 Å]", "Zn": "6 F at 1.98 Å [ZnF₆ octahedron, angles 78 to 102°]", "F": "2 Zn at 1.98 Å (102° apart) and 1 Fr at 3.06 Å"}, "shortest_distances_of_other_pairs_Å": {"Zn–Zn": 3.07}, "lowest_mixture_of_other_formulas": [{"formula": "FrZn3F9", "space_group": "P6/mmm", "share_of_atoms": 0.481, "formation_energy_eV_per_atom": -2.287, "structure_is_by_analogy": true}, {"formula": "Fr2ZnF5", "space_group": "P4/mmm", "share_of_atoms": 0.296, "formation_energy_eV_per_atom": -2.501, "structure_is_by_analogy": true}, {"formula": "ZnF2", "space_group": "P4_2/mnm", "share_of_atoms": 0.222, "formation_energy_eV_per_atom": -2.591, "structure_is_from": "the Materials Project"}], "energy_above_that_mixture_meV_per_atom": 21}, "structure": {"cell": {"a": 5.318, "c": 6.684}, "sites": [["Fr", "1a", 0, 0, 0], ["Zn", "2d", "1/3", "2/3", 0.5], ["F", "6k", 0.3956, 0, 0.3329]], "relaxed_in": "r²SCAN", "before_relaxation": {"source": "a guess, made by putting other elements into another crystal's structure, with its cell estimated from like compounds, by learned potentials and a fit to DFT's volumes", "space_group": "P-31m", "cell": {"a": 5.377, "c": 6.464}, "sites": [["Fr", "1a", 0, 0, 0], ["Zn", "2d", "1/3", "2/3", 0.5], ["F", "6k", 0.3929, 0, 0.3273]]}}, "notes_on_the_results": {"notes": ["The states at the Fermi level are averaged over about 0.1 eV. Its bands overlap so little that this average may be what gives it most of them, so they and the Sommerfeld coefficient are only rough.", "Through its 6 F, Zn shares edges with 3 Zn. That count leaves out Fr.", "The relaxed crystal is itself among the listed phases, one built by analogy with a form of CsZn₂F₆.", "The magnetic order is undecided, since the lowest states are too close to rank with confidence.", "The Zn ions lie on a symmetry axis and, by a rough count from the net moment, may have their d level partly filled. Uniform strains that split it led to no clearly lower state, but no run started from a Jahn–Teller distortion that alternates from ion to ion. So r²SCAN could have missed a gap that needs such a distortion, or an order of the orbitals or charges.", "Any gap is under 0.05 eV, as the valence and conduction bands touch or nearly do."]}, "run_times": {"relaxation_and_ground_state": ["The learned potential PET-MAD, first guess at the structure, which DFT may not use (9 atoms): 10 s on 4 vCPUs (AMD EPYC).", "r²SCAN single point, 12 runs: from 14 s (9 atoms, 245 k-points, light settings) to 2.7 min (9 atoms, 150 k-points, spin-polarised, light settings) on 4 vCPUs (Intel Xeon), summing to 11 min.", "r²SCAN single point, 7 runs (spin-polarised): from 15 s (18 atoms, 96 k-points, light settings) to 44 s (36 atoms, 48 k-points, light settings) on 16 vCPUs, summing to 2.6 min.", "r²SCAN relaxation, 2 runs (9 atoms, 294 k-points, spin-polarised): 21 s (2 steps) and 31 s (6 steps) on 16 vCPUs.", "r²SCAN single point with band energies, 2 runs (9 atoms, 648 k-points, spin-polarised): 14 s (bands at 15 k-points) and 31 s (bands at 196 k-points) on 16 vCPUs.", "r²SCAN single point with density of states (9 atoms, 180 k-points, 1,440-point k-mesh for the density of states, spin-polarised): 22 s on 16 vCPUs (Intel Xeon).", "r²SCAN+SOC single point with density of states (9 atoms, 180 k-points, 1,440-point k-mesh for the density of states): 2.0 min on 16 vCPUs (Intel Xeon).", "Together these used 2.5 vCPU-hours."]}}